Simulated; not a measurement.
{"formula": "Mg5Sn2Ge2", "space_group": "Cmce", "property": "relaxed structure and formation energy", "method": {"name": "r²SCAN", "program": "dft", "known_error": "On alloys and other crystals with few anions or none in our tests, it missed measured formation enthalpies by 0.05 eV per atom and volumes by 1.5% on average. Its competing phases and elements may have used any of our builds. Put on one zero, their energies agreed within 0.13 meV per atom in nine of ten, but about one magnetic run in fifty ended in another state."}, "notes": ["A learned potential took the relaxation's first steps, and DFT finished it. No distortion of lower symmetry was looked for, except any that an order of spins or orbitals brings, so the crystal may be unstable against one.", "The values with spin–orbit coupling rest on a further run, with no atom moved. All the others leave it out.", "The hull is built from a list of measured and predicted phases of these elements, in the same method. Most of those were relaxed by a learned potential and then loosely by DFT, which in a few left the potential's cell as it was.", "The states at the Fermi level are averaged over about 0.1 eV.", "A label such as Mg1 counts that element's sites, in the structure's order.", "The formation energy is relative to hcp Mg, grey Sn and diamond Ge.", "Our list of phases has no other structure of this formula, so none was compared.", "r²SCAN puts grey tin, the reference for Sn, about 0.1 eV per atom too far below white tin, the metal (against the real difference in Mehl et al., arXiv:2010.07168). So a metal's formation energy can be about 0.1 eV too high for each Sn atom, as our fit to measured intermetallics also finds, with a wide scatter. That changes its energy above the hull only where elemental Sn is a competing phase."], "values": {"formation_energy_eV_per_atom": -0.166, "energy_above_hull_meV_per_atom": 111, "cohesive_energy_eV_per_atom": 2.7, "band_gap_eV": 0.0, "states_at_fermi_level_per_eV_per_atom": 0.17, "unenhanced_sommerfeld_coefficient_mJ_per_K2_per_mol_of_atoms": 0.39, "density_g_per_cm3": 4.29, "volume_Å3_per_atom": 21.69, "magnetic_order": "none", "formation_energy_with_spin_orbit_eV_per_atom": -0.166, "band_gap_with_spin_orbit_eV": 0.0, "states_at_fermi_level_with_spin_orbit_per_eV_per_atom": 0.17, "dimensions_of_bonding": 3, "is_polar": false, "nearest_neighbours_Å": {"Ge–Ge": 2.51, "Mg–Ge": 2.72, "Mg–Sn": 2.93}, "neighbours": {"Mg1": "4 Ge (2 at 2.72 and 2 at 2.73 Å) and 8 Mg (4 at 3.23 and 4 at 3.24 Å)", "Mg2": "3 Ge (1 at 2.76 and 2 at 2.91 Å), 3 Sn (1 at 2.93 and 2 at 3.12 Å) and 3 Mg (1 at 3.23, 1 at 3.24 and 1 at 3.45 Å)", "Sn": "6 Mg (2 at 2.93 and 4 at 3.12 Å) and 4 Sn at 3.51 Å", "Ge": "1 Ge at 2.51 Å and 8 Mg at 2.72 to 2.91 Å"}, "lowest_mixture_of_other_formulas": [{"formula": "Mg2Ge", "space_group": "Fm-3m", "share_of_atoms": 0.667, "formation_energy_eV_per_atom": -0.351, "structure_is_from": "the Materials Project"}, {"formula": "Mg2Sn", "space_group": "Fm-3m", "share_of_atoms": 0.167, "formation_energy_eV_per_atom": -0.26, "structure_is_from": "the Materials Project"}, {"formula": "Sn", "share_of_atoms": 0.167}], "energy_above_that_mixture_meV_per_atom": 111}, "structure": {"cell": {"a": 16.259, "b": 6.929, "c": 6.931}, "sites": [["Mg", "4a", 0, 0, 0], ["Mg", "16g", 0.1219, 0.1763, 0.3242], ["Sn", "8d", 0.2322, 0, 0], ["Ge", "8f", 0, 0.1283, 0.6283]], "relaxed_in": "r²SCAN", "before_relaxation": {"source": "a calculated one from the Alexandria database", "space_group": "Cmce", "cell": {"a": 16.41, "b": 6.978, "c": 6.973}, "sites": [["Mg", "4a", 0, 0, 0], ["Mg", "16g", 0.1219, 0.177, 0.3253], ["Sn", "8d", 0.2315, 0, 0], ["Ge", "8f", 0, 0.1288, 0.6298]]}}, "notes_on_the_results": {"notes": ["No moments survive from a start with parallel spins.", "Its electrons could fill whole bands, but these overlap the next by at least 1.20 eV."]}, "run_times": {"relaxation_and_ground_state": ["The learned potential PET-MAD, first guess at the structure, which DFT may not use (18 atoms): 10 s on 4 vCPUs (Intel Xeon).", "r²SCAN single point, 2 runs (18 atoms): 17 s (90 k-points, light settings) and 27 s (36 k-points, spin-polarised) on 4 vCPUs (Intel Xeon).", "r²SCAN single point, 2 runs (18 atoms): 7 s (90 k-points, spin-polarised, light settings) and 16 s (216 k-points) on 16 vCPUs.", "r²SCAN relaxation, 2 runs (18 atoms): 17 s (120 k-points, 6 steps) and 25 s (216 k-points, 5 steps) on 16 vCPUs (Intel Xeon).", "r²SCAN single point with band energies (18 atoms, 120 k-points, bands at 128 k-points): 25 s on 16 vCPUs (Intel Xeon).", "r²SCAN single point with density of states (18 atoms, 75 k-points, 600-point k-mesh for the density of states): 19 s on 16 vCPUs (Intel Xeon).", "r²SCAN+SOC single point with density of states (18 atoms, 75 k-points, 600-point k-mesh for the density of states): 82 s on 16 vCPUs (Intel Xeon).", "Together these used 55 vCPU-minutes."]}}